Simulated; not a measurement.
{"formula": "Ba8Sr2Au", "space_group": "C2/m", "property": "magnetic moments under pressure", "method": {"name": "r²SCAN, from cells of slightly less and more volume with the shape and atoms relaxed, at 0 K", "program": "dft", "known_error": "In our tests of r²SCAN on three strongly magnetic metals, the net moment's fall with pressure was within 12% of the measured one in two of them, but three times too small in YFe₂, and in 29 crystals whose d ln m/d ln V was 1 or more, another meta-GGA found no magnetic order in half, and typically differed by a factor of two in the rest."}, "notes": ["The values leave out spin–orbit coupling.", "The remaining notes are on the crystal's structure and ground state.", "r²SCAN can give a metal moments that are too large, or that the real one lacks, and can choose the wrong order."], "caution": "Some of these results are doubtful; see the notes after them.", "structure": {"cell": {"a": 27.963, "b": 4.623, "c": 10.65, "beta": 104.59}, "sites": [["Ba", "4i", 0.0891, 0, 0.5894], ["Ba", "4i", 0.1191, 0, 0.0228], ["Ba", "4i", 0.3121, 0, 0.6135], ["Ba", "4i", 0.4823, 0, 0.779], ["Sr", "4i", 0.2822, 0, 0.1774], ["Au", "2a", 0, 0, 0]], "relaxed_in": "r²SCAN", "starting_structure": "a calculated one from the Alexandria database"}, "values": {"log_moment_slope_with_log_volume": -0.23, "hydrostatic_bulk_modulus_GPa": 9.9}, "ground_state": {"method": "r²SCAN", "program": "dft", "energy_above_hull_meV_per_atom": 0, "magnetic_order": "ferromagnetic", "kind_of_order_is_decided_in_this_method": false}, "notes_on_the_results": {"notes": ["With 2% less and more volume (steps of 0.02 in ln V), and the shape and atoms relaxed, in the same magnetic order, the pressure changes by +0.20 and −0.19 GPa, which is a bulk modulus of 9.9 GPa. Each 1% of volume changes a by 0.29%, b by 0.32% and c by 0.39%, and the angles too.", "The integral of the spin density's size, which is 0.62 μB per atom, changes by +0.45% when squeezed and by −0.49% when stretched, so d ln m/d ln V is −0.23. The net moment changes by +0.001 and +0.001 μB per formula unit.", "Its elastic constants didn't settle whether the structure is mechanically stable, and these results are for it with its symmetry kept.", "The remaining notes are on the crystal's structure and ground state.", "The crystal's relaxation moved far from the starting structure.", "The magnetic order is undecided, since a rougher run with opposed spins, which are slight within the atomic spheres, ended near or below parallel spins and wasn't followed up.", "In its magnetic order, a distortion shifts atoms by up to 0.05 Å, which is averaged out in the structure that is given."]}, "run_times": {"this_property": ["r²SCAN relaxation in a fixed cell, 7 runs (22 atoms, 72 k-points, spin-polarised): from 5.0 min (1 step) to 15 min (3 steps) on 16 vCPUs (Intel Xeon), summing to 66 min."]}}